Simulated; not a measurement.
{"formula": "YRuGa2", "space_group": "P2_1/m", "property": "Bader charges", "method": {"name": "r²SCAN, with Bader's analysis of the density", "program": "our DFT code", "known_error": "In our tests on over 100 crystals, our DFT code's and VASP's mean charges of an element differed by 0.01 e in the median, and by about 0.3 e at most, in perchlorates, where our DFT code's match a calculation with all the electrons."}, "notes": ["A Bader charge is not an oxidation state: in a salt it's usually smaller, and in an alloy it also counts how the atoms share the space.", "Our own script averages the atoms' charges, and gives any maximum of the density on a bond between two like atoms of a non-metal or metalloid to those atoms.", "Electrons between the atoms, as in an electride, count as an atom's unless the density has a maximum there."], "values": {"mean_charges_e": {"Y": 1.64, "Ru": -1.13, "Ga": -0.25}, "mean_basin_volumes_Å3": {"Y": 15.2, "Ru": 21.4, "Ga": 17.7}}, "structure": {"cell": {"a": 4.394, "b": 6.43, "c": 5.361, "beta": 107.83}, "sites": [["Y", "2e", 0.0561, 0.25, 0.1497], ["Ru", "2e", 0.8584, 0.25, 0.5975], ["Ga", "4f", 0.4021, 0.0533, 0.7185]], "relaxed_in": "r²SCAN", "starting_structure": "a calculated one from the Alexandria database"}, "ground_state": {"method": "r²SCAN", "program": "our DFT code", "energy_above_hull_meV_per_atom": 18, "magnetic_order": "none"}, "notes_on_the_results": {"notes": ["The remaining notes are on the crystal's structure and ground state.", "Another structure of this formula, one from Alexandria in space group Pnma, lies 13 meV per atom below the crystal."]}, "run_times": {"this_property": ["Our DFT code, r²SCAN single point with Bader charges (8 atoms, 630 k-points): 14 s on 16 vCPUs (AMD EPYC)."]}}